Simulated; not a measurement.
{"material": "amorphous Zn₄₄In₃₀Ga₁₅Al₁₁ oxide", "family": "amorphous oxide semiconductors", "design": {"base": "Zn", "second": "In", "second_percent": 30, "third": "Al", "third_percent": 11, "fourth": "Ga", "fourth_percent": 15}, "nominal_atomic_percent": {"Al": 4.82, "Ga": 6.58, "In": 13.16, "O": 56.14, "Zn": 19.3}, "method": "One cell of this glass, which learned potentials quenched from the melt and DFT then relaxed. One cell's values scatter about the glass's. Springs kept the hot anions from pairing. So fast a quench leaves more disorder than a real glass has, and the composition may really crystallise or unmix. VASP then calculated the cells in r²SCAN+rVV10 at one k-point, without spin. A cell counts as relaxed if no force is over 0.15 eV/Å. A learned potential proposes how the ions follow a strain or a field, and directions in which it slides are pinned. That can leave one cell's modulus a fifth too high. The moduli are Voigt's averages, an upper bound. Neighbours are counted within 1.32 times the cation's usual distance to its three nearest anions, and their means are over the cations. The mean bond length averages each kind of bond's median. The formation energy is from the elements' crystals and molecules, whose runs had their own cutoff and k-meshes, with no correction. The electrons' responses are plain r²SCAN's. ε∞ is from our DFT code, by perturbation theory on a 3×3×3 mesh, with the cells as VASP had relaxed them. The ions' part of κ is VASP's, with Born charges from a finite field at one k-point. The spectrum is VASP's, of independent electrons on a 3×3×3 mesh, with the empty bands raised by HSE06's shift. Tauc's line is fitted where α is 30,000 to 200,000 per cm, and no gap is given where it ends well below the cells' lowest transitions. The index is at 633 nm, from our DFT code's ε∞, with that spectrum's dispersion.", "check_against_measurements": {"summary": "Against measurements on dense films and bulk glasses of oxides and oxynitrides, this method's mean error, and its root-mean-square error in a change, were: density 1% low and 5% (45 cases); Young's modulus 18% low and 21% (29 cases); index 1% high and 3% (34 cases); dielectric constant κ 3% low and 37% (76 cases); Tauc gap 13% low and 23% (31 cases, and 1 with no value). Over amorphous materials of all sorts, they were 1% high and 2% for 50 bond lengths, and 1% high and 13% for 53 coordination numbers. No formation energy or thermal conductivity was compared. Those cases had ε∞ from VASP's finite field at one k-point, so the index and κ with our DFT code's ε∞ haven't been compared with measurements.", "properties": {"density": {"bar": "met", "least_change_taken_as_resolved": "12%"}, "Young's modulus": {"bar": "missed, with an error in a change of 21% (23% among films), against a bar of 11% and 64% for predicting no change", "least_change_taken_as_resolved": "26%"}, "refractive index": {"bar": "missed, with an error in a change of 4.1% among films, against a bar of 3.5% and 19% for predicting no change", "least_change_taken_as_resolved": "7%"}, "dielectric constant κ": {"bar": "missed, with an error in a change of 37% (45% among films), against a bar of 15% and 90% for predicting no change", "least_change_taken_as_resolved": "57%"}, "mean bond length": {"bar": "missed, with an error in a change of 2.7% among films, against a bar of 2% and 22% for predicting no change", "least_change_taken_as_resolved": "4%"}, "mean coordination number": {"bar": "missed, with an error in a change of 13% (15% among films), against a bar of 10% and 69% for predicting no change", "least_change_taken_as_resolved": "17%"}}}, "atoms_in_the_cell": {"Al": 4, "Ga": 7, "In": 13, "O": 55, "Zn": 19}, "density_g_per_cm3": 5.49, "youngs_modulus_gpa": 98.201, "mean_coordination": 4.512, "mean_bond_length_angstrom": 2.0, "formation_energy_ev_per_atom": -1.852, "static_dielectric_constant": 11.512, "refractive_index": 2.02, "bulk_modulus_gpa": 87.772, "shear_modulus_gpa": 37.381, "electronic_dielectric_constant": 3.884, "hse06_gap_between_levels_at_gamma_ev": 2.453, "failures": [], "structure_from_the_learned_potential": {"cubic_cell_side_angstrom": 10.869, "positions_angstrom": {"Al": [[0.374, 5.388, 10.64], [7.311, 9.347, 10.757], [1.974, 9.049, 4.797], [5.778, 3.497, 9.44]], "Ga": [[6.52, 10.616, 2.822], [0.666, 3.936, 7.641], [10.171, 0.066, 0.018], [6.397, 6.369, 10.142], [3.177, 7.113, 10.637], [0.657, 0.106, 3.053], [5.102, 1.877, 4.756]], "In": [[8.212, 2.309, 8.479], [4.014, 10.585, 6.776], [6.044, 4.063, 2.558], [8.937, 5.76, 7.762], [2.373, 2.205, 9.201], [8.947, 7.703, 5.143], [1.034, 7.453, 7.913], [0.912, 5.857, 5.257], [6.606, 8.49, 7.673], [6.574, 7.33, 2.511], [2.053, 10.086, 9.958], [3.596, 1.465, 1.689], [9.054, 1.763, 3.199]], "O": [[6.994, 7.676, 0.435], [3.381, 8.305, 4.05], [7.827, 5.418, 2.505], [5.675, 3.665, 4.601], [7.66, 2.742, 1.898], [0.886, 3.902, 9.505], [8.346, 8.115, 3.22], [7.898, 0.179, 3.922], [6.664, 3.706, 7.9], [10.129, 6.19, 4.027], [5.564, 9.099, 2.842], [2.933, 7.895, 1.423], [6.305, 9.658, 9.347], [2.51, 8.159, 9.305], [0.314, 3.958, 5.773], [4.616, 6.404, 9.713], [1.42, 2.232, 7.383], [6.266, 1.818, 9.742], [5.72, 0.722, 6.062], [4.673, 3.226, 1.266], [10.306, 0.802, 1.796], [3.393, 2.382, 5.168], [2.528, 5.395, 4.052], [2.137, 5.639, 0.134], [9.085, 1.644, 10.297], [8.542, 3.037, 4.716], [0.056, 1.244, 4.419], [10.228, 4.254, 0.72], [10.462, 6.389, 9.304], [6.772, 4.594, 10.531], [0.566, 9.534, 0.497], [7.791, 5.914, 5.837], [1.852, 7.724, 5.974], [3.487, 0.395, 8.672], [10.734, 6.904, 0.932], [9.547, 3.791, 7.827], [4.835, 8.685, 6.738], [7.012, 10.642, 1.037], [4.513, 5.579, 6.399], [8.952, 0.985, 7.013], [3.818, 10.616, 0.421], [0.699, 0.865, 9.877], [0.203, 9.275, 8.512], [8.97, 9.601, 10.28], [4.03, 3.684, 9.253], [1.832, 5.484, 7.479], [0.643, 9.155, 3.602], [7.354, 6.82, 8.616], [10.238, 6.956, 6.618], [2.266, 10.505, 5.732], [8.212, 9.22, 6.524], [2.193, 2.485, 0.492], [5.081, 5.945, 2.395], [5.256, 1.11, 3.083], [2.469, 0.14, 2.82]], "Zn": [[0.995, 8.217, 1.861], [7.581, 0.143, 5.802], [0.125, 2.612, 0.016], [9.466, 6.725, 2.293], [3.733, 9.488, 2.323], [8.729, 4.857, 4.347], [3.639, 4.277, 5.089], [3.369, 6.639, 2.917], [1.69, 1.571, 5.562], [6.301, 4.7, 6.243], [3.882, 7.309, 5.733], [9.777, 10.242, 7.668], [9.938, 2.475, 5.915], [8.378, 4.315, 0.877], [3.667, 5.314, 8.162], [3.256, 4.155, 0.393], [7.396, 1.553, 0.44], [5.082, 0.202, 9.874], [10.273, 8.159, 10.244]]}}, "structure_relaxed_by_dft": {"cubic_cell_side_angstrom": 10.84, "positions_angstrom": {"Al": [[0.371, 5.366, 10.611], [7.29, 9.316, 10.71], [1.962, 9.022, 4.785], [5.752, 3.483, 9.414]], "Ga": [[6.524, 10.575, 2.825], [0.656, 3.931, 7.625], [10.134, 0.076, 0.008], [6.396, 6.345, 10.12], [3.177, 7.092, 10.6], [0.638, 0.096, 3.04], [5.106, 1.877, 4.746]], "In": [[8.185, 2.31, 8.472], [4.002, 10.571, 6.752], [6.024, 4.058, 2.537], [8.913, 5.753, 7.722], [2.353, 2.191, 9.182], [8.951, 7.719, 5.107], [1.037, 7.434, 7.888], [0.914, 5.837, 5.228], [6.578, 8.445, 7.632], [6.562, 7.304, 2.522], [2.052, 10.053, 9.939], [3.577, 1.458, 1.702], [9.035, 1.788, 3.205]], "O": [[6.985, 7.658, 0.445], [3.355, 8.27, 4.023], [7.804, 5.412, 2.5], [5.656, 3.674, 4.579], [7.637, 2.741, 1.907], [0.867, 3.884, 9.496], [8.341, 8.123, 3.189], [7.901, 0.188, 3.921], [6.644, 3.711, 7.882], [10.108, 6.176, 3.998], [5.557, 9.061, 2.874], [2.922, 7.882, 1.408], [6.28, 9.618, 9.304], [2.525, 8.142, 9.259], [0.294, 3.954, 5.746], [4.616, 6.374, 9.672], [1.425, 2.237, 7.355], [6.257, 1.808, 9.708], [5.717, 0.736, 6.072], [4.667, 3.204, 1.253], [10.273, 0.826, 1.782], [3.381, 2.363, 5.136], [2.515, 5.353, 4.021], [2.131, 5.622, 0.131], [9.061, 1.666, 10.283], [8.487, 3.036, 4.731], [0.038, 1.246, 4.407], [10.217, 4.25, 0.766], [10.432, 6.359, 9.27], [6.759, 4.564, 10.513], [0.557, 9.516, 0.51], [7.761, 5.945, 5.809], [1.852, 7.696, 5.954], [3.474, 0.389, 8.651], [10.71, 6.887, 0.915], [9.512, 3.783, 7.806], [4.824, 8.674, 6.685], [6.996, 10.597, 1.03], [4.506, 5.568, 6.38], [8.934, 0.981, 7.028], [3.808, 10.58, 0.432], [0.702, 0.856, 9.837], [0.211, 9.245, 8.502], [8.94, 9.587, 10.202], [4.006, 3.66, 9.225], [1.828, 5.465, 7.457], [0.607, 9.113, 3.613], [7.351, 6.805, 8.595], [10.215, 6.949, 6.59], [2.251, 10.476, 5.718], [8.202, 9.2, 6.519], [2.182, 2.469, 0.506], [5.062, 5.929, 2.356], [5.248, 1.096, 3.074], [2.454, 0.123, 2.821]], "Zn": [[0.99, 8.191, 1.867], [7.576, 0.161, 5.802], [0.133, 2.593, 0.072], [9.434, 6.696, 2.265], [3.742, 9.456, 2.314], [8.703, 4.852, 4.34], [3.639, 4.262, 5.081], [3.345, 6.605, 2.887], [1.67, 1.57, 5.54], [6.298, 4.694, 6.215], [3.875, 7.283, 5.705], [9.696, 10.171, 7.687], [9.894, 2.47, 5.933], [8.368, 4.292, 0.865], [3.658, 5.298, 8.141], [3.245, 4.138, 0.394], [7.366, 1.549, 0.454], [5.068, 0.196, 9.847], [10.248, 8.139, 10.209]]}}, "run_times": ["r²SCAN response to a field in our DFT code, 4 runs (98 atoms): 25 to 32 s each on one H100."]}